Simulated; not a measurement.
{"formula": "Ga4AlSb5", "space_group": "R3m", "property": "electronic permittivity and Born charges", "method": {"name": "HSE06 perturbation theory, with the ions held, on the structure from r²SCAN+rVV10", "program": "dft", "known_error": "In our tests of HSE06 on 19 crystals without moments, the electronic permittivity was typically 2% from the measured one, and at worst 35% too low."}, "notes": ["Those differ slightly, which adds to the error of any difference between the runs, and can by itself fail a check.", "The structure's stability wasn't tested in HSE06.", "The values leave out spin–orbit coupling.", "The remaining notes are on the crystal's structure and ground state.", "Without spin–orbit coupling, a narrow gap in r²SCAN+rVV10 of a compound of Sb, Te, Hg or Tl can be too wide as well as too narrow.", "With spin–orbit coupling a gap in r²SCAN+rVV10 is usually too narrow, so it needn't be nearer the real one than the gap without."], "caution": "Some of these results are doubtful; see the notes after them.", "values": {"electronic_permittivity": null, "refractive_index": null, "principal_refractive_indices": null, "birefringence": null, "reflectance_below_the_gap": null, "electronic_polarisability_Å3_per_formula_unit": null, "electronic_permittivity_tensor": null, "born_charges_e": null}, "structure": {"cell": {"a": 4.325, "c": 52.961}, "sites": [["Ga", "3a", 0, 0, 0], ["Ga", "3a", 0, 0, 0.2004], ["Ga", "3a", 0, 0, 0.3998], ["Ga", "3a", 0, 0, 0.6002], ["Al", "3a", 0, 0, 0.8], ["Sb", "3a", 0, 0, 0.0499], ["Sb", "3a", 0, 0, 0.2503], ["Sb", "3a", 0, 0, 0.4498], ["Sb", "3a", 0, 0, 0.6501], ["Sb", "3a", 0, 0, 0.8504]], "relaxed_in": "r²SCAN+rVV10", "starting_structure": "a guess, made by putting other elements into another crystal's structure, and relaxing or resizing it with learned potentials"}, "ground_state": {"method": "r²SCAN+rVV10", "program": "dft", "energy_above_hull_meV_per_atom": 1, "magnetic_order": "none"}, "notes_on_the_results": {"notes": ["The numbers that follow are only as calculated, and are too unsure to count as results. The response to a field didn't converge with the k-points of our usual mesh, and no finer one was run.", "Electronic permittivity ε∞, with the ions held: 11.28 in the plane of a and b and 11.17 along c, with a mean of 11.24. Well below the gap and above the vibrations, the mean gives a refractive index of 3.353, and the birefringence is 0.016, with the lower index for a field along c.", "Born charges in e, as means over directions, with their range over an element's sites: Ga +1.79 to +1.92, Al +1.81, Sb −1.95 to −1.77.", "Where the gap without exact exchange is narrow or closed, as it is here, HSE06's electronic permittivity can be far off."]}, "run_times": {"this_property": ["HSE06 single point (10 atoms, 25 k-points): 17 s on 16 vCPUs (AMD EPYC).", "HSE06 DFPT permittivity and Born charges with their ground state (10 atoms, 25 k-points): 5.4 min on 32 vCPUs (AMD EPYC).", "r²SCAN DFPT permittivity and Born charges with their ground state (10 atoms, 25 k-points): 2.1 min on 4 vCPUs (AMD EPYC).", "r²SCAN DFPT permittivity and Born charges with their ground state (10 atoms, 169 k-points, further k-points of its own for the field's response): 2.5 min on 16 vCPUs (AMD EPYC).", "Together these used 3.7 vCPU-hours."]}}